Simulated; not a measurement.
{"formula": "Mg14NiMnO16", "space_group": "P4/mmm", "property": "band gap and magnetic moments under pressure", "method": {"name": "r²SCAN+U (U = 2.4 eV on Ni and 1.7 eV on Mn), from cells of slightly less and more volume with the shape and atoms relaxed, at 0 K", "program": "dft", "known_error": "In our tests of r²SCAN on nine mostly stiff crystals without moments, the gap's dE/d ln V was on average 1.0 eV from the measured one and its dE/dP 7 meV per GPa, though a soft crystal's error per GPa can be many times that, and those tests say nothing of a magnet's slopes."}, "notes": ["The remaining notes are on the crystal's structure and ground state.", "In our tests on oxides, the gap in r²SCAN with a U missed measured ones by 0.5 eV on average, and was about as often too wide as too narrow.", "r²SCAN+U can choose the wrong magnetic order, or give one to a crystal that really has none."], "caution": "The crystal's structure or ground state is in some doubt; see the notes after the results.", "structure": {"cell": {"a": 8.443, "c": 4.223}, "sites": [["Mg", "2e", 0, 0.5, 0.5], ["Mg", "4k", 0.2483, 0.2483, 0.5], ["Mg", "4l", 0.2487, 0, 0], ["Mg", "4n", 0.2476, 0.5, 0], ["Ni", "1b", 0, 0, 0.5], ["Mn", "1d", 0.5, 0.5, 0.5], ["O", "1a", 0, 0, 0], ["O", "1c", 0.5, 0.5, 0], ["O", "2f", 0, 0.5, 0], ["O", "4j", 0.2499, 0.2499, 0], ["O", "4m", 0.2499, 0, 0.5], ["O", "4o", 0.2423, 0.5, 0.5]], "relaxed_in": "r²SCAN+U (U = 2.4 eV on Ni and 1.7 eV on Mn)", "starting_structure": "a calculated one from the Materials Project"}, "values": {"gap_slope_with_pressure_meV_per_GPa": -10.1, "gap_slope_with_log_volume_eV": 1.69, "least_direct_gap_slope_with_log_volume_eV": null, "log_moment_slope_with_log_volume": 0.04, "hydrostatic_bulk_modulus_GPa": 168}, "ground_state": {"method": "r²SCAN+U", "program": "dft", "energy_above_hull_meV_per_atom": 9, "band_gap_eV": 2.68, "magnetic_order": "antiferromagnetic"}, "notes_on_the_results": {"notes": ["With 2% less and more volume (steps of 0.02 in ln V), and the shape and atoms relaxed, in the same magnetic order, the pressure changes by +3.50 and −3.22 GPa, which is a bulk modulus of 168 GPa. Each 1% of volume changes a by 0.33% and c by 0.33%.", "The r²SCAN+U gap changes by −35 meV when squeezed and by +33 meV when stretched, so dE/d ln V is 1.69 eV and dE/dP is −10.1 meV per GPa.", "The least direct gap is given no slope, since the cell folds the bands of a smaller one.", "The integral of the spin density's size, which is 0.22 μB per atom, changes by −0.09% when squeezed and by +0.08% when stretched, so d ln m/d ln V is 0.04.", "The remaining notes are on the crystal's structure and ground state.", "The lowest calculated mixture of competing phases rests on the fitted energy of Ni, with which that metal's compounds are usually off by 0.1 eV for each of its atoms, and seldom by over 0.3. Alloys and other metal-rich compounds of Ni are left out in r²SCAN+U, and one of them might lower the mixture."]}, "run_times": {"this_property": ["r²SCAN+U relaxation in a fixed cell, 5 runs (64 atoms, 5×5×5 k-mesh, spin-polarised): from 58 s (1 step) to 2.8 min (4 steps) on 16 vCPUs (Intel Xeon), summing to 9.2 min.", "r²SCAN+U single point with band energies, 3 runs (64 atoms, 5×5×5 k-mesh, bands at 27 k-points, spin-polarised): 58 s to 1.8 min each on 16 vCPUs (Intel Xeon), summing to 3.8 min.", "Together these used 3.5 vCPU-hours."]}}